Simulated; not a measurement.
{"formula": "Pu6P5Cl", "space_group": "C2/m", "property": "orbital make-up of the electronic states", "method": {"name": "r²SCAN, with Löwdin's projections of the states", "program": "our DFT code", "known_error": "In our tests on 61 crystals, our DFT code and VASP agreed within 0.05 eV on a centre and 1 point on a share nine times in ten, but another choice of orbitals often changes a share by 10 to 60% of itself, and typically moves a centre by 0.1 eV, or by 0.3 for an early metal's d and 0.7 for a metal's p."}, "notes": ["Our DFT code projects the states on free atoms' orbitals, made orthogonal by Löwdin's method, and our own script averages over energy, so counts and shares are approximate.", "A shell's centre is the mean energy of the middle 80% of its filled states, over all its element's atoms, and its marks are the means around their 10% and 90% points. Its count includes its share of the bonds, so a formally empty shell has one too.", "Energies are from the Fermi level, and states are counted down to −12 eV, or −17 for Pu 6d, P 3p and Cl 3p. A shell may have gaps between its marks, so its centre is a mean and needn't be a level. Weight in a distant band can pull a mark far out, and the centre too.", "In reality the 5f states of Pu are much changed by spin–orbit coupling and by correlation, which are left out, so their figures are only a rough guide.", "Densities of states are of both spins, and are converged to about 5%, except beside narrow peaks and in dips. Those at the Fermi level are averaged over about 0.1 eV, so beside a steep edge they take in its tail.", "The rest of the states lies in shells that aren't named, such as most elements' outer s, or in no orbital, as between the atoms. Most metals' empty p shells aren't projected on, so their neighbours' counts and shares take in part of that weight.", "The d shell of Pu is wide enough to take in part of the neighbours' states, so its weight in the filled states and at the Fermi level can be too high.", "The remaining notes are on the crystal's structure and ground state.", "A partly filled 5f shell has several states in r²SCAN, and a calculation can end in one that is up to 0.1 eV per atom above the lowest, with another gap and another ranking of the magnetic orders. In our tests, r²SCAN's volumes for metals with moments on plutonium ran from 6% too small to 10% too large.", "The ground state's moments on plutonium are the spins alone, without the orbital moments that spin–orbit coupling brings. The real moments on plutonium, and their order, may be quite different, and in many such metals they vanish.", "DFT can miss strong correlation in the 5f bands of plutonium, so the real states at the Fermi level may be quite different.", "r²SCAN can give a metal moments that are too large, or that the real one lacks, and can choose the wrong order."], "caution": "The crystal's structure or ground state is in some doubt; see the notes after the results.", "structure": {"cell": {"a": 7.003, "b": 12.122, "c": 7.075, "beta": 109.36}, "sites": [["Pu", "4i", 0.2447, 0, 0.7568], ["Pu", "8j", 0.2448, 0.1701, 0.2449], ["P", "2a", 0, 0, 0], ["P", "4g", 0, 0.335, 0], ["P", "4h", 0, 0.1661, 0.5], ["Cl", "2d", 0, 0.5, 0.5]], "relaxed_in": "r²SCAN", "starting_structure": "a calculated one from the Alexandria database"}, "values": {"filled_shells": {"Pu 6d": {"electrons_per_atom": 2.2, "centre_eV": -3.39, "lower_mark_eV": null, "upper_mark_eV": -0.7}, "Pu 5f": {"electrons_per_atom": 5.3, "centre_eV": -1.11, "lower_mark_eV": -2.1, "upper_mark_eV": -0.2}, "P 3p": {"electrons_per_atom": 3.5, "centre_eV": -2.54, "lower_mark_eV": -3.8, "upper_mark_eV": -1.6}, "Cl 3p": {"electrons_per_atom": 5.1, "centre_eV": -6.77, "lower_mark_eV": -6.9, "upper_mark_eV": -6.1}}, "states_at_the_fermi_level_per_eV_per_atom": 0.86, "mean_states_per_eV_per_atom_in_ranges_from_the_fermi_level": {"−1.5 to 0 eV": 1.58, "−0.3 to 0 eV": 1.41, "0 to 0.3 eV": 1.09, "0 to 1.5 eV": 0.89}, "shares_at_the_fermi_level_percent": {"Pu 5f": 87, "Pu 6d": 9, "P 3p": 3, "the rest": 1}, "states_at_the_fermi_level_per_eV_per_atom_of_its_element": {"Pu 6d": 0.16, "Pu 5f": 1.49, "P 3p": 0.061, "Cl 3p": 0.024}}, "ground_state": {"method": "r²SCAN", "program": "our DFT code", "energy_above_hull_meV_per_atom": 0, "magnetic_order": "antiferromagnetic", "kind_of_order_is_decided_in_this_method": false}, "notes_on_the_results": {"notes": ["Part of Pu 6d lies far down, among the s bands, which pull its lower mark down to −9.8 eV, so that isn't given as a value.", "Within 1.5 eV of the Fermi level the density of states, per eV and atom and averaged over about 0.1 eV, is highest (2.57) at −1.35 eV. It stays above half of that from −1.63 to −0.73 eV, which reaches beyond those 1.5 eV. Within 1.5 eV of the Fermi level it is lowest (0.50) at +1.10 eV.", "The remaining notes are on the crystal's structure and ground state.", "The magnetic order is undecided, since the lowest states are too close to rank with confidence.", "Spin–orbit coupling takes the ground state's density of states at the Fermi level from 0.86 to 1.05 per eV per atom. So large a change may come from a sharp peak, and is then unreliable."]}, "run_times": {"this_property": ["Our DFT code, r²SCAN single point with density of states, with its SCF unconverged, 2 runs (24 atoms, 605-point k-mesh for the density of states, spin-polarised): 7.7 min (108 k-points) and 20 min (324 k-points) on 16 vCPUs (Intel Xeon).", "Our DFT code, r²SCAN single point with density of states, 2 runs (24 atoms, 605-point k-mesh for the density of states, spin-polarised): 13 min (108 k-points) and 21 min (324 k-points) on 32 vCPUs (AMD EPYC).", "Together these used 26 vCPU-hours."]}}